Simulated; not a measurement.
{"formula": "K2Mg3S4", "space_group": "P2/c", "property": "electric field gradients and quadrupole couplings", "method": {"name": "r²SCAN+rVV10", "program": "dft", "known_error": "In our tests on 74 crystals, 83 quadrupole couplings of various elements lay typically 10% from the measured ones, and within 25% four times in five, though small ones can be far off."}, "notes": ["The gradients are for atoms at rest. Vzz is the tensor's principal value of largest size. A coupling is the size of eQVzz/h, for the isotope's tabulated quadrupole moment Q (Stone, IAEA, INDC(NDS)-0833, 2021). A site's number counts its element's sites in the structure's order.", "The remaining notes are on the crystal's structure and ground state.", "The gap in r²SCAN+rVV10 is typically 20 to 30% too narrow, by our tests."], "caution": "Some of these results are doubtful; see the notes after them.", "values": {"sites": {"K1": {"Vzz_1e21_V_per_m2": 1.38, "asymmetry": 0.83, "isotope": "39K", "quadrupole_coupling_size_MHz": 2.01, "highest_NQR_line_MHz": 1.12}, "K2": {"Vzz_1e21_V_per_m2": -1.27, "asymmetry": 0.13, "isotope": "39K", "quadrupole_coupling_size_MHz": 1.86, "highest_NQR_line_MHz": 0.932}, "Mg1": {"Vzz_1e21_V_per_m2": -0.52, "asymmetry": 0.75, "Vzz_axis": "along c", "isotope": "25Mg", "quadrupole_coupling_size_MHz": 2.52, "highest_NQR_line_MHz": 0.695}, "Mg2": {"Vzz_1e21_V_per_m2": -1.6, "asymmetry": 0.07, "Vzz_axis": "at 23° to its shortest bond (to S)", "isotope": "25Mg", "quadrupole_coupling_size_MHz": 7.68, "highest_NQR_line_MHz": 2.3}, "S1": {"Vzz_1e21_V_per_m2": -1.06, "asymmetry": 0.08, "isotope": "33S", "quadrupole_coupling_size_MHz": 1.78, "highest_NQR_line_MHz": 0.89}, "S2": {"Vzz_1e21_V_per_m2": -1.05, "asymmetry": 0.16, "isotope": "33S", "quadrupole_coupling_size_MHz": 1.76, "highest_NQR_line_MHz": 0.881}}}, "structure": {"cell": {"a": 7.293, "b": 5.985, "c": 11.008, "beta": 112.14}, "sites": [["K", "2a", 0, 0, 0], ["K", "2e", 0, 0.4983, 0.25], ["Mg", "2f", 0.5, 0.7506, 0.25], ["Mg", "4g", 0.4993, 0.25, 0.0294], ["S", "4g", 0.2887, 0.0329, 0.8319], ["S", "4g", 0.2886, 0.4656, 0.5624]], "relaxed_in": "r²SCAN+rVV10", "starting_structure": "a calculated one from the Open Quantum Materials Database"}, "ground_state": {"method": "r²SCAN+rVV10", "program": "dft", "energy_above_hull_meV_per_atom": 20, "magnetic_order": "none"}, "notes_on_the_results": {"notes": ["Where the asymmetry is near 1, Vzz's sign and axis say little."]}, "run_times": {"this_property": ["r²SCAN+rVV10 single point with electric field gradients (18 atoms, 96 k-points): 7 s on 16 vCPUs (AMD EPYC)."]}}